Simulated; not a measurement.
{"formula": "MgFe2NiC", "space_group": "P4/mmm", "property": "optical response and colour of a metal", "method": {"name": "r²SCAN", "program": "dft", "known_error": "In our tests on 21 metals, its reflectance near 633 nm missed the measured one by 4 percentage points in the median, but by 19 to 28 in copper, TiN and AuAl₂, and in an earlier test by 38 in VN."}, "notes": ["The spectrum is that of independent particles, without local fields or spin–orbit coupling. The free electrons' damping isn't calculated, but taken as 0.1 eV. The transitions between bands are smeared by 0.1 eV, and their lifetimes, which would smooth peaks and dips, are left out.", "A reflectance is a flat surface's at normal incidence, and the colour is that of its mirror reflection in daylight. They and ε are means over polarisations. The film is free-standing and has that mean ε, and the sunlight is AM1.5G. The sphere is far smaller than the wavelength, and a value for a range is a mean over photon energy. The dip is the lowest clear local minimum from 390 to 750 nm, and its place is only rough.", "These are the figures of the magnetic order that is given, and can change much with that order. The plasma energy and colour can be far off if the moments are false. Its magnetic order, with its orbitals, has less symmetry than the structure, and so adds to any difference between polarisations. Domains, or warmth, would average that part out.", "The lowest plasmon is taken as the first energy at which ε₁ rises through zero with an ε₂ under 2, or under 5 if that zero is sharp. The strongest peak of energy loss can lie far higher. Over 8 eV ε₁ often grazes zero, so the plasmon can be many eV wide, and another zero could have counted. Its energy hasn't been tested against measurement.", "The remaining notes are on the crystal's structure and ground state.", "r²SCAN puts the magnetic metals Cr, Fe and Co too low in energy beside many of their compounds, so one that has been made can seem unstable, most of all where that element is among its competing phases.", "r²SCAN can give a metal moments that are too large, or that the real one lacks, and can choose the wrong order."], "caution": "The crystal's structure or ground state is in some doubt; see the notes after the results.", "structure": {"cell": {"a": 3.857, "c": 3.859}, "sites": [["Mg", "1a", 0, 0, 0], ["Fe", "2e", 0, 0.5, 0.5], ["Ni", "1c", 0.5, 0.5, 0], ["C", "1d", 0.5, 0.5, 0.5]], "relaxed_in": "r²SCAN", "starting_structure": "a calculated one from the Alexandria database"}, "values": {"unscreened_plasma_energy_of_free_electrons_eV": 2.8, "polarisation_of_plasmon_and_onset": "along c", "lowest_plasmon_eV": 15.93, "interband_onset_eV": null, "reflectance_percent": {"450 nm": 40, "550 nm": 41, "633 nm": 50, "650 nm": 50}, "permittivity_at_633_nm": {"ε1": -1.2, "ε2": 15}, "dip_in_reflectance": {"wavelength_nm": 500, "reflectance_percent": 37}, "interband_ε2": {"0.5 eV": 61, "0.75 eV": 44, "1 eV": 34, "1.25 eV": 18, "1.5 eV": 14, "2 eV": 14, "3 eV": 12, "5 eV": 7.1}, "plasmonic_quality_−ε1/ε2_at_633_nm": 0.08, "colour_CIELAB": {"L*": 71, "a*": 8, "b*": 4, "C*": 9}, "sunlight_absorbed_by_an_opaque_piece_percent": 48, "daylight_through_a_10_nm_film_percent": 39, "width_of_hyperbolic_range_eV": null, "absorption_of_a_small_sphere_in_water_um2_per_um3": {"400 to 700 nm": 18, "700 to 1350 nm": 7.8}, "mean_interband_ε2_from_800_to_2500_nm": 32}, "ground_state": {"method": "r²SCAN", "program": "dft", "energy_above_hull_meV_per_atom": 122, "magnetic_order": "antiferromagnetic"}, "notes_on_the_results": {"notes": ["The free electrons' plasma energy is 2.80 eV (2.7 across c and 2.9 along c). The plasmon is given for light polarised along c, where the crystal conducts best. That polarisation's ε₁ first rises through zero at 1.71 eV, but with an ε₂ of 11 that is too damped to count as a plasmon. The lowest zero that is sharp, or has little loss, is the plasmon at 15.93 eV.", "Up to 8 eV, the mean ε₂ of the transitions between bands has a local peak of 12 at 2.9 eV. For light polarised along c, the ε₂ of the transitions between bands is already over 1 at 0.3 eV, the lowest energy that is looked at, so no onset is given. A clear window, in which it stays under 1 just above the plasmon, is looked for only where the plasmon lies under 5 eV.", "At 633 nm, depending on the polarisation, the reflectance runs from 45 to 55%, a contrast of 10 points.", "The absorption of a small sphere of it in water has no strong, clear peak between 0.5 and 5 eV, but rises to 49 μm² per μm³ by 5 eV. The sphere's plasmon needs ε₁ near −3.5 and a small ε₂.", "From 6.19 eV to 7.52 eV, ε₁ is negative for one polarisation and positive for another, and that is the widest of several such stretches. But to count as hyperbolic it has to be larger in size than ε₂ in both, and no such range is 0.05 eV wide. Within that stretch it comes nearest at 7.44 eV, where ε is −0.44 + 5.7i across c and 0.50 + 5.6i along c.", "The order of its spins splits polarisations that the structure makes alike, so its contrast between polarisations and any hyperbolic range may owe something to that order, and aren't given as values.", "The remaining notes are on the crystal's structure and ground state.", "In its magnetic order, a distortion strains the crystal by up to 2.6%, which is averaged out in the structure that is given."]}, "run_times": {"this_property": ["r²SCAN single point with independent-particle optics (10 atoms, 756 k-points, 378-point k-mesh for the optics, 134 bands, k·p interpolation between the k-points, spin-polarised): 2.7 min on 16 vCPUs (Intel Xeon)."]}}